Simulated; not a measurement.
{"formula": "Mg2B24C", "space_group": "P-4n2", "property": "doping limits", "method": {"name": "r²SCAN supercells of the charged native defects, at one k-point, corrected for their size, and set against HSE06's band edges", "program": "VASP 6.6.1, with our DFT code for the band edges and the permittivity, and pydefect 0.10.1 for the correction", "known_error": "Where two crystals' limits differed by 0.75 eV or more, the one with the lower value had reached the higher measured carrier density in 26 of 26 p-type pairs, mostly against three oxides, and 36 of 47 n-type ones, and in wide gaps the limits can be too hopeful by 0.7 eV or more."}, "notes": ["A limit is the Fermi level at which the first of these native defects costs nothing, and says nothing of whether a dopant dissolves or is shallow.", "The remaining notes are on the crystal's structure and ground state.", "The gap in r²SCAN is typically 20 to 30% too narrow, by our tests."], "structure": {"cell": {"a": 8.947, "c": 5.077}, "sites": [["Mg", "2a", 0, 0, 0], ["Mg", "2c", 0, 0.5, 0.25], ["B", "8i", 0.0778, 0.2407, 0.9153], ["B", "8i", 0.0797, 0.3252, 0.5985], ["B", "8i", 0.0926, 0.7692, 0.0874], ["B", "8i", 0.0985, 0.6938, 0.4164], ["B", "8i", 0.116, 0.1283, 0.6245], ["B", "8i", 0.2354, 0.2514, 0.4149], ["C", "2b", 0, 0, 0.5]], "relaxed_in": "r²SCAN", "starting_structure": "a calculated one from the Materials Project"}, "values": {"host_band_gap_eV": 3.39, "p_type_limit_above_valence_band_eV": -0.38, "n_type_limit_below_conduction_band_eV": 1.44, "growth_for_these_limits": "the best for each doping"}, "ground_state": {"method": "r²SCAN", "program": "our DFT code", "energy_above_hull_meV_per_atom": 0, "magnetic_order": "none"}, "notes_on_the_results": {"notes": ["The limits are from vacancies of Mg, B and C; interstitial Mg, B and C; the antisites Mg on B, Mg on C, B on Mg, B on C, C on Mg and C on B. Of the sites of B, only three were calculated. Net charges are in brackets, with any spin. The elements' usual charges are no guide here, so each is taken with its electrons paired at growing charges of both signs, up to one that is too great for it, and beyond 4 only as far as its ions' full charges lead. One that involves only Mg keeps its usual charge, though. Unpaired electrons are tried where one of those states has a level for them. A listed state needn't be the defect's stable one anywhere in the gap, and at a high charge may include carriers that the host traps beside it. A defect that rebuilds its bonds in a way that wasn't calculated may cost less, which would make a limit too hopeful. The supercell has 108 atoms, and its images lie 10.2 Å apart. There, at one mean-value k-point, away from Γ, VASP relaxed 211 defect structures with PBEsol, and then, with r²SCAN, each defect's best at each charge that it held. A relaxation stops, often at its first step in the second functional, once it is predicted to gain under 4 meV more in the first or 8 meV in the second, and that gain is counted. One that runs out of steps may have up to 50 meV left. The size correction (after Kumagai and Oba) uses a static permittivity of 10.2.", "Aligned by the mean electrostatic potential, HSE06's valence-band top lies 0.50 eV below r²SCAN's, and its conduction-band bottom 0.15 eV above r²SCAN's, whose gap is 2.74 eV with the supercell's settings. The chemical potentials are bounded by the crystal's competing phases, calculated in our DFT code with r²SCAN at 0 K. Any lower form of its own formula is ignored.", "p-type limit: −0.38 eV, counted from the valence-band top into the gap, and so inside the band. Only with the Fermi level there would interstitial Mg (2+), B on Mg (+) and interstitial B (3+) cost nothing. This is in the growth that favours p-type doping most, with chemical potentials, counted from the elements at 0 K, of −1.26 eV for Mg, −0.05 eV for B and −0.52 eV for C, in equilibrium with solid MgB₁₂C₂ from the Materials Project.", "In that growth, with the Fermi level at the valence-band top, the formation energies, in the order in which the donors would pin it, are 0.76 eV for interstitial Mg (2+), 0.38 eV for B on Mg (+), 1.15 eV for interstitial B (3+), 0.57 eV for B on C (+), 0.77 eV for C on B (+), 1.80 eV for interstitial B (2+, spin 1/2), 2.38 eV for the C vacancy (2+), 3.63 eV for the B vacancy (3+), 3.74 eV for Mg on B (3+), 5.59 eV for Mg on B (4+, spin 1/2), 2.90 eV for interstitial C (2+), 6.09 eV for Mg on C (4+), 6.52 eV for interstitial C (4+), 3.46 eV for the B vacancy (2+, spin 1/2), 3.53 eV for Mg on B (2+, spin 1/2), 3.68 eV for C on Mg (2+), 5.61 eV for interstitial C (3+, spin 1/2), 5.93 eV for Mg on C (3+, spin 1/2), 2.76 eV for interstitial B (+), 6.29 eV for Mg on C (2+), 3.31 eV for interstitial C (+, spin 1/2), 3.36 eV for the C vacancy (+, spin 1/2), 3.38 eV for interstitial Mg (+, spin 1/2), 3.39 eV for the B vacancy (+), 3.59 eV for C on Mg (+, spin 1/2), 3.88 eV for Mg on B (+) and 7.81 eV for Mg on C (+, spin 1/2). Where a defect costs more at a greater charge, by these energies it never takes that charge with the Fermi level in the gap. Interstitial Mg (2+) has 12 B at 2.04 to 2.44 Å.", "n-type limit: 1.44 eV, counted from the conduction-band bottom into the gap. With the Fermi level there, the Mg vacancy (2−) costs nothing. This is in the growth that favours n-type doping most, with chemical potentials, counted from the elements at 0 K, of −0.47 eV for Mg, −0.12 eV for B and −0.52 eV for C, in equilibrium with solid MgB₇ from the Materials Project and solid MgB₁₂C₂ from the Materials Project.", "In that growth, with the Fermi level at the conduction-band bottom, the formation energies, in the order in which the acceptors would pin it, are −2.87 eV for the Mg vacancy (2−), −1.07 eV for B on C (−), −0.08 eV for B on C (2−, spin 1/2), 0.05 eV for the B vacancy (3−), 0.14 eV for the B vacancy (2−, spin 1/2), 1.19 eV for B on C (3−), 1.62 eV for B on Mg (3−), 1.08 eV for C on Mg (2−), 1.11 eV for B on Mg (2−, spin 1/2), 1.70 eV for C on Mg (3−, spin 1/2), 2.89 eV for C on Mg (4−), 1.19 eV for B on Mg (−), 3.71 eV for C on B (3−), 5.50 eV for the C vacancy (4−), 3.13 eV for C on B (2−, spin 1/2), 4.71 eV for the C vacancy (3−, spin 1/2), 1.59 eV for the B vacancy (−), 9.62 eV for interstitial C (5−, spin 1/2), 8.13 eV for interstitial C (4−, spin 1), 8.21 eV for interstitial B (4−, spin 1/2), 4.15 eV for interstitial C (2−), 4.35 eV for the C vacancy (2−), 6.87 eV for interstitial B (3−), 6.92 eV for interstitial C (3−, spin 1/2), 2.47 eV for C on Mg (−, spin 1/2), 2.51 eV for Mg on B (−), 2.97 eV for C on B (−), 6.36 eV for interstitial B (2−, spin 1/2), 4.24 eV for the C vacancy (−, spin 1/2), 8.85 eV for Mg on C (2−), 4.60 eV for interstitial C (−, spin 1/2), 6.01 eV for interstitial B (−) and 8.92 eV for Mg on C (−, spin 1/2). Where a defect costs more at a greater charge, by these energies it never takes that charge with the Fermi level in the gap. For a lower form of interstitial B (3−) there is only a rough estimate from PBEsol, by which it would pin the Fermi level later. Around the Mg vacancy (2−), its 8 nearest B (at first 2.12 to 2.47 Å away) move about 0.1 Å inwards.", "HSE06 often falls short in a gap this wide. DD-RSH-CAM, a hybrid whose exact exchange follows the crystal's screening in r²SCAN, puts the band edges 3.5 eV apart, by our DFT code and without spin–orbit coupling. With its edges in place of HSE06's, the same defects would give a p-type limit of −0.44 eV and an n-type limit of 1.61 eV. In our tests on four oxides and nitrides, published n-type limits lay within about 0.2 eV of DD-RSH-CAM's, and three p-type ones between the two hybrids'.", "The C vacancy (4+), the C vacancy (3+), Mg on C (6+), Mg on C (5+), B on Mg (3+), B on Mg (2+), B on C (3+), B on C (2+), C on Mg (4+), C on Mg (3+), C on B (3+) and C on B (2+) are left out, since each doesn't hold that charge here, and takes electrons from the valence band or from distant atoms. Mg on B (3−), Mg on B (2−), Mg on C (4−), Mg on C (3−), C on Mg (6−), C on Mg (5−), C on B (5−) and C on B (4−) are left out, since each doesn't hold that charge here, and gives electrons to the conduction band or to distant atoms. Whether a defect holds a charge was tested only in PBEsol or r²SCAN, so a state that is left out might be held with the Fermi level between r²SCAN's band edge and HSE06's. The p-type limit lies beyond r²SCAN's own band edge, so such a state could pin the Fermi level sooner. A hole or an electron in a wide orbital that is made of a band's own states is taken to move with that band's edge from r²SCAN to HSE06. The formation energies above include that change, which is 1.00 eV for Mg on B (4+, spin 1/2), 0.15 eV for interstitial B (4−, spin 1/2), 0.15 eV for interstitial C (4−, spin 1), 0.15 eV for interstitial C (3−, spin 1/2), 0.15 eV for interstitial C (5−, spin 1/2), 0.30 eV for B on C (3−) and 0.15 eV for B on C (2−, spin 1/2)."]}, "run_times": {"this_property": ["Our DFT code, r²SCAN single point (54 atoms, 24 k-points): 19 s on 4 vCPUs (AMD EPYC).", "Our DFT code, HSE06 single point with band energies (54 atoms, 45 k-points, bands at 1 k-point): 2.7 min on 16 vCPUs (AMD EPYC).", "Our DFT code, r²SCAN single point with band energies (54 atoms, 54 k-points, bands at 4 k-points): 11 s on 16 vCPUs (AMD EPYC).", "Our DFT code, r²SCAN DFPT Γ-point phonons, permittivity and Born charges with their ground state (54 atoms, 54 k-points, further k-points of its own for the field's response): 3.8 min on 16 vCPUs (AMD EPYC).", "pydefect, finite-size charge corrections, 274 runs: 1 to 3 s each on 4 vCPUs, summing to 10 min.", "Our DFT code, r²SCAN DFPT permittivity and Born charges with their ground state (54 atoms, 54 k-points, further k-points of its own for the field's response): 35 s on 16 vCPUs (AMD EPYC).", "Our DFT code, RPA@r²SCAN dielectric matrix at one q-point with its ground state (54 atoms, 2 k-points, 1,695 empty bands, 150 eV screening cutoff): 72 s on 16 vCPUs (AMD EPYC).", "Our DFT code, DD-RSH-CAM single point (54 atoms, 45 k-points): 2.6 min on 16 vCPUs (AMD EPYC).", "Our DFT code, DD-RSH-CAM's screened stand-in single point with band energies (54 atoms, 45 k-points, bands at 1 k-point): 2.9 min on 16 vCPUs (AMD EPYC).", "Its runs, timed or not, include those on the perfect crystal, and any on an element, but not those behind its hull of competing phases."]}}